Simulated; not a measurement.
{"formula": "NbNiGe", "space_group": "Pnma", "property": "surface energy and work function", "of": {"face": "(0 0 1)", "termination": "Ni, with Ge at 0.32 Å beneath it as cut"}, "method": {"name": "r²SCAN on a slab", "program": "dft", "known_error": "In our r²SCAN tests, work functions were 0.2 eV too low on average and up to 0.7 (37 faces of 16 crystals), and five elements' mean surface energies within 21% of measurement; compounds' are untested."}, "notes": ["The slab has no spin, so any moment that Ni would take up at the face is left out.", "The surface stress is rough: in our test on one face of a metal, it went from 0.8 to 1.9 N/m with the mesh and the thickness.", "The cut breaks 16.9 Nb–Ni (2.87 to 2.96 Å), 16.9 Ni–Ge (2.33 Å), 8.5 Nb–Ge (2.68 Å) and 8.5 Nb–Nb (3.16 Å) bonds per nm², for the two new faces together.", "The slab is bare and stoichiometric. A learned potential (PET-OMat) chose its cut and starting positions, from which r²SCAN relaxed it. A reconstruction may have been missed, and no other thickness was tried."], "structure": {"cell": {"a": 6.295, "b": 3.756, "c": 7.173}, "sites": [["Nb", "4c", 0.0168, 0.25, 0.1768], ["Ni", "4c", 0.1592, 0.25, 0.5704], ["Ge", "4c", 0.2826, 0.25, 0.8847]], "relaxed_in": "r²SCAN", "starting_structure": "a calculated one from the Materials Project", "slab": {"atoms": 24, "thickness_A": 14.3, "surface_cell": {"a": 3.76, "b": 6.3, "gamma": 90.0}}}, "values": {"surface_energy_J_per_m2": 2.37, "work_function_eV": 4.57, "tensile_surface_stress_averaged_over_directions_N_per_m": 2.3, "outer_atoms_move_out_from_slab_middle_A": {"Ni": -0.2}}, "ground_state": {"method": "r²SCAN", "program": "dft", "energy_above_hull_meV_per_atom": 0, "magnetic_order": "none"}, "notes_on_the_results": {"notes": ["Another cut of this face gives 2.49 J/m²."]}, "run_times": {"this_property": ["The learned potential PET-OMat, first guess at the structure, which DFT may not use (12 atoms): 9 s on 4 vCPUs (Intel Xeon).", "The learned potential PET-OMat, screening and relaxations of candidate slabs, 3 runs (at most 112 atoms): from 47 s (1 face) to 2.8 min (14 faces) on 16 vCPUs (AMD EPYC), summing to 4.7 min.", "r²SCAN relaxation in a fixed cell, 6 runs (cell with vacuum): from 22 s (24 atoms, 60 k-points, 6 steps) to 1.9 min (60 atoms, 24 k-points, 5 steps) on 16 vCPUs (AMD EPYC), summing to 5.9 min.", "r²SCAN single point, 10 runs: from 21 s (12 atoms, 1,350 k-points) to 1.9 min (48 atoms, 60 k-points, cell with vacuum) on 16 vCPUs (AMD EPYC), summing to 7.9 min.", "Together these used 4.9 vCPU-hours.", "These runs were for 6 cuts of its faces together."]}}